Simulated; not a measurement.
{"formula": "PrSmBr5", "space_group": "P2_1/m", "property": "effective masses", "method": {"name": "r²SCAN+rVV10 without spin–orbit coupling or phonons, as the bare bands' conductivity masses, averaged over each edge's carriers at 300 K", "program": "Our DFT code and BoltzTraP2 26.3.1", "known_error": "We have no test on magnets or on bands as narrow as its holes', whose masses depend strongly on the functional, and whose real carriers often hop as small polarons."}, "notes": ["A carrier's mass is the harmonic mean over directions.", "The distance to the next band is the least at one k-point, among the states within 0.1 eV of the edge.", "Real 4f levels, which are left out, can lie within the gap, and then take the place of a band edge.", "The moments are held in their order, which a real crystal may have lost at 300 K. Another order, even of nearly the same energy, can halve or double a heavy mass.", "Values are capped at 50 mₑ. A heavier mass is only rough, and the interpolation's noise can make it far too light.", "The remaining notes are on the crystal's structure and ground state.", "Pr and Sm are calculated as trivalent, with their 4f electrons held in the core, so those moments and levels are left out. Their PAW files are pslibrary's, regenerated with an added f projector that was set by agreement with VASP.", "Sm's empty 4f level may really lie below the conduction band, and narrow the gap. Sm is really divalent in salts such as its diiodide, but is held trivalent here. This crystal's salt-forming anions can't take three electrons from each Sm, so it may really hold Sm²⁺, with another gap, volume and energy, or lie above a mixture that does.", "r²SCAN+rVV10 can choose the wrong magnetic order, or give one to a crystal that really has none."], "caution": "The crystal's structure or ground state is in some doubt; see the notes after the results.", "values": {"electron_mass_mₑ": 1.9, "electron_masses_by_direction_mₑ": {"along b": 0.82, "at 14° from [101]": 3.5, "at 15° from [10−1]": 13}, "electron_density_of_states_mass_mₑ": 2.3, "effective_density_of_conduction_states_at_300_K_per_cm3": 8.6e+19, "distance_to_the_next_conduction_band_of_its_spin_eV": 0.02, "hole_mass_mₑ": 8.6, "hole_masses_by_direction_mₑ": {"along b": 3.7, "along [101]": 14, "at 28° from [10−1]": "over 50"}, "hole_density_of_states_mass_mₑ": 8.5, "effective_density_of_valence_states_at_300_K_per_cm3": 6.2e+20, "distance_to_the_next_valence_band_of_its_spin_eV": 0.0}, "structure": {"cell": {"a": 7.775, "b": 4.14, "c": 13.203, "beta": 89.14}, "sites": [["Pr", "2e", 0.0789, 0.25, 0.1622], ["Sm", "2e", 0.5775, 0.25, 0.6579], ["Br", "2e", 0.1533, 0.25, 0.9294], ["Br", "2e", 0.3109, 0.25, 0.4891], ["Br", "2e", 0.6635, 0.25, 0.276], ["Br", "2e", 0.6437, 0.25, 0.878], ["Br", "2e", 0.9539, 0.25, 0.6732]], "relaxed_in": "r²SCAN+rVV10", "starting_structure": "a calculated one from the Alexandria database"}, "ground_state": {"method": "r²SCAN+rVV10", "program": "our DFT code", "energy_above_hull_meV_per_atom": 0, "magnetic_order_without_4f_moments": "antiferromagnetic", "kind_of_order_is_decided_in_this_method": false}, "notes_on_the_results": {"notes": ["Holes: 3.69 mₑ along b, 13.8 along [101] and 250 at 28° from [10−1], with a harmonic mean of 8.63. Their density-of-states mass, with all bands and valleys, is 8.51 mₑ. At the edge's own wavevector, the next band of its spin lies 0.08 eV lower. Among the states within 0.1 eV of the edge, that vertical distance falls to zero.", "The magnetic cell is twice as large as the crystal's primitive cell. That folds the bands, so the next band can be the same one, brought from another wavevector.", "The remaining notes are on the crystal's structure and ground state.", "The crystal's strongest bonds, judged by their lengths, formed layers before its relaxation, and now form a three-dimensional network.", "The magnetic order is undecided, since the lowest states are too close to rank with confidence.", "The gap depends on the order: in r²SCAN+rVV10 and on the same k-points, another state, with a net moment of 1.0 μB per formula unit, has a gap that is 0.25 eV narrower."]}, "run_times": {"this_property": ["Our DFT code, r²SCAN+rVV10 single point with band energies, 6 runs (28 atoms, 48 k-points, spin-polarised): from 35 s (bands at 1 k-point) to 4.8 min (bands at 320 k-points) on 16 vCPUs, summing to 14 min.", "BoltzTraP2, band interpolation and Boltzmann transport (28 atoms, 10 bands, 400 irreducible k-points): 3 s on 4 vCPUs (Intel Xeon).", "Together these used 3.7 vCPU-hours."]}}